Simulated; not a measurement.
{"material": "amorphous Hf₅₄Si₂₇Zr₁₉ oxide", "nominal_atomic_percent": {"Hf": 18.0, "O": 66.67, "Si": 9.0, "Zr": 6.33}, "how_its_cells_were_made": "The learned potential PET-MAD-S 1.6 cooled 6 melts of about 100 atoms (starting temperature 4300 to 4400 K) at 94 to 290 K/ps, with its pressure corrected to DFT's, to 45% of their starting temperature, and then to 300 K in a few ps. VASP, in r²SCAN+rVV10 without spin, then relaxed each glass's atoms and volume at 0 K. Springs kept the hot anions from pairing. So fast a quench leaves more disorder than a real glass has, and the composition may really crystallise or unmix.", "cell": "Number 3 of 6. One cell's values scatter about the glass's.", "atoms_in_the_cell": {"Hf": 18, "O": 66, "Si": 9, "Zr": 6}, "structure": {"method": "A learned potential's quench, last relaxed in r²SCAN+rVV10 by our DFT code.", "cubic_cell_side_angstrom": 10.878, "positions_angstrom": {"Hf": [[4.72, 3.83, 6.05], [9.39, 7.47, 7.6], [3.7, 0.8, 6.4], [5.04, 9.9, 1.83], [9.42, 6.81, 4.27], [1.57, 9.96, 7.8], [4.74, 7.1, 3.51], [8.03, 9.89, 4.11], [1.36, 2.57, 5.32], [6.82, 5.88, 9.91], [8.75, 3.59, 6.47], [10.64, 0.09, 0.13], [7.16, 2.23, 2.82], [7.37, 7.43, 1.91], [3.55, 7.34, 0.67], [8.01, 2.25, 9.92], [1.56, 6.4, 5.61], [6.75, 6.16, 5.84]], "O": [[5.51, 7.51, 6.94], [3.74, 9.97, 5.3], [1.55, 8.65, 6.13], [10.63, 3.27, 6.19], [4.21, 9.11, 0.02], [5.78, 1.57, 9.33], [8.41, 9.13, 8.16], [1.55, 9.85, 3.76], [8.77, 8.34, 3.1], [1.4, 7.03, 1.09], [0.13, 8.51, 8.27], [10.83, 10.79, 2.0], [7.88, 2.26, 5.08], [8.73, 0.34, 10.07], [6.89, 9.46, 1.07], [7.85, 1.89, 7.57], [9.94, 10.24, 4.55], [3.0, 0.61, 8.4], [3.25, 1.62, 4.41], [6.8, 6.53, 3.79], [4.83, 5.67, 5.15], [9.89, 9.05, 0.08], [8.14, 7.91, 5.81], [5.4, 3.16, 3.78], [7.97, 0.48, 2.92], [9.13, 4.55, 0.03], [1.78, 4.61, 4.53], [0.7, 3.96, 1.58], [5.23, 10.66, 7.41], [1.19, 10.01, 9.96], [10.16, 2.15, 10.86], [4.95, 6.44, 9.86], [5.5, 1.88, 6.12], [2.45, 7.22, 9.77], [1.54, 0.57, 6.38], [0.47, 6.73, 3.76], [3.02, 2.83, 6.48], [1.76, 1.93, 0.18], [7.72, 6.33, 8.09], [3.63, 8.62, 2.42], [3.42, 2.66, 2.05], [7.23, 2.2, 0.81], [10.53, 6.68, 6.16], [8.59, 3.58, 2.6], [4.04, 3.19, 10.46], [3.46, 5.89, 2.33], [2.68, 5.94, 7.14], [6.67, 4.3, 6.5], [7.26, 10.7, 5.86], [4.07, 0.63, 0.44], [6.62, 3.87, 9.68], [2.97, 7.54, 4.57], [0.52, 1.51, 3.91], [7.9, 7.36, 10.74], [4.66, 3.94, 8.06], [6.07, 8.95, 3.47], [7.05, 5.34, 1.12], [10.25, 6.33, 9.26], [0.65, 4.12, 9.87], [3.32, 9.02, 8.17], [9.17, 6.07, 2.29], [9.19, 3.86, 8.55], [5.43, 7.21, 1.54], [8.62, 5.25, 5.28], [5.27, 0.86, 2.79], [6.14, 9.27, 9.22]], "Si": [[2.47, 9.12, 4.85], [10.07, 4.75, 9.57], [8.51, 4.78, 1.57], [0.25, 10.83, 3.61], [3.37, 2.07, 0.54], [7.06, 1.41, 6.23], [5.19, 3.1, 9.32], [4.28, 2.07, 3.29], [0.6, 3.07, 0.25]], "Zr": [[1.52, 5.51, 2.54], [4.47, 10.57, 9.4], [3.81, 7.08, 8.24], [7.92, 9.36, 10.23], [0.56, 7.91, 10.25], [6.57, 9.21, 7.23]]}}, "density": {"method": "The volume that VASP's r²SCAN+rVV10 gave after the learned potential's quench.", "known_error": "It was 4% from the measured density (root mean square) in 45 oxide glasses and dense films.", "g_per_cm3": 6.54}, "thermal_conductivity": {"method": "Calculated by the harmonic theory of Allen and Feldman, in r²SCAN+rVV10 without spin, by our plane-wave PAW DFT code. That relaxed the cell's atoms again at its volume, to 0.003 eV/Å, and found its force constants by perturbation theory, at 500 eV and Γ. They were interpolated to 4×4×4 wavevectors, with the long-ranged forces of the Born charges. A mode's diffusivity sums its couplings to the others by the heat flux, and we gave that sum's delta function a Gaussian's standard deviation of 1.2 meV, which is four spacings of the lower half of the modes. The modes have Bose–Einstein statistics, and the structure is frozen at every temperature. Anharmonicity, the long free paths of sound waves, any electrons' heat and a film's interfaces are left out.", "known_error": "It usually reads low, and it failed its check on films. For about 55 bulk oxide glasses at room temperature, it gave a median 0.8 of the measured value, and 0.65 to 1.1 for eight in ten. About a quarter of those were measured as diffusivities, which we multiplied by our own heat capacities. For 19 oxide and nitride films the median was 0.8 too, but that range was 0.5 to 1.6, and it predicted the changes between one laboratory's films no better than assuming none. In–Zn and In–Ga–Zn oxides read 0.45 to 0.75, and no oxide of Hf or Zr could be checked. Other temperatures are nearly unchecked, and the cold values can be much lower still, as Si₃N₄'s was at 100 K.", "at_300_k_w_per_m_k": 0.722, "along_x_y_and_z_at_300_k_w_per_m_k": [0.766, 0.65, 0.749], "by_temperature_w_per_m_k": {"100 K": 0.356, "150 K": 0.492, "200 K": 0.594, "250 K": 0.668, "300 K": 0.722, "400 K": 0.791, "500 K": 0.831, "600 K": 0.856}}, "dielectric_response": {"method": "Perturbation theory in r²SCAN+rVV10 by our DFT code, on a shifted 2×2×2 mesh, with the ions' part from the harmonic modes at Γ. One soft mode can dominate that part in a cell.", "known_error": "These weren't themselves checked against measurements. In 356 oxide cells both constants were a median 2% above those of a method in VASP, whose static constant erred by about 25% against measured oxides. That one was 1.6 to 1.8 times too high for five of nine films with much La or Zr, and only 0.4 to 0.6 of the four highest measured constants, those of Nb₂O₅, SrTa₂O₆, LaLuO₃ and a bismuth borate.", "electronic_dielectric_constant": 3.71, "static_dielectric_constant": 15.0, "mean_born_charges_e": {"Hf": 4.82, "O": -2.24, "Si": 3.48, "Zr": 4.91}}, "notes_on_the_results": {"remarks": ["1 of the 6 melts showed Bragg peaks at first, and ended amorphous only when cooled again, faster."]}, "run_times": ["r²SCAN+rVV10 relaxation, perturbation theory with a field and Allen–Feldman sums in our DFT code (99 atoms): 637 s on 16 vCPUs (AMD EPYC)."]}